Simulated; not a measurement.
{"formula": "Ti6IrAu", "space_group": "Pm-3", "property": "plasma frequency and Fermi velocity", "method": {"name": "r²SCAN", "program": "The DFT code and BoltzTraP2 26.3.1", "known_error": "In our tests on 28 metals, its plasma frequencies missed the measured ones by 13% in the median and were mostly too high, most of all in the magnets Fe and FeSn, at 1.7 and 2.6 times the measured."}, "notes": ["BoltzTraP2 interpolated the bands from 250 irreducible k-points. The sums over the Fermi surface are at 300 K, without spin–orbit coupling. The plasma frequency is Drude's, unscreened. All electrons are taken to have one mean free path λ, which isn't calculated. Correlations that make electrons heavier are left out.", "These are the figures of the magnetic order that is given, and can change much with that order."], "caution": "The crystal's structure or ground state is in some doubt; see the notes after the results.", "values": {"plasma_frequency_eV": 3.0, "rms_fermi_velocity_1e5_m_per_s": 2.77, "resistivity_times_mean_free_path_1e-16_ohm_m2": 16.3, "spin_polarisation_of_current_percent": 18}, "structure": {"cell": {"a": 5.05}, "sites": [["Ti", "6f", 0.2467, 0, 0.5], ["Ir", "1a", 0, 0, 0], ["Au", "1b", 0.5, 0.5, 0.5]], "relaxed_in": "r²SCAN", "starting_structure": "a calculated one, made by putting other elements into a structure from the Materials Project or the Crystallography Open Database and relaxing it with the learned potential PET-OMat"}, "ground_state": {"method": "r²SCAN", "program": "dft", "energy_above_hull_meV_per_atom": 3, "magnetic_order": "ferrimagnetic", "kind_of_order_is_decided_in_this_method": false}, "notes_on_the_results": {"notes": ["The mean plasma frequency is 2.30 eV for the majority spin and 1.92 eV for the minority spin, which add in squares. In these sums the two spins have 0.37 and 0.35 states per eV and atom, with root-mean-square velocities of 2.95 and 2.56 × 10⁵ m/s. With one relaxation time, the current's spin polarisation is 18%, in favour of the majority spin.", "The remaining notes are on the crystal's structure and ground state.", "The magnetic order is undecided, since the lowest states are too close to rank with confidence. DFT often gives a metal weak moments that the real one lacks, so this one's may not be real."]}, "run_times": {"this_property": ["r²SCAN single point with band energies, 3 runs (8 atoms, 686 k-points, spin-polarised): from 18 s (bands at 112 k-points) to 29 s (bands at 320 k-points) on 16 vCPUs (AMD EPYC), summing to 70 s.", "BoltzTraP2, band interpolation and Boltzmann transport, 2 runs (8 atoms, 16 bands): 7 s (112 irreducible k-points) and 8 s (250 irreducible k-points) on 4 vCPUs (AMD EPYC).", "Together these used 20 vCPU-minutes."]}}